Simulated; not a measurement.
{"formula": "HgOsO4", "space_group": "C2/c", "property": "Mössbauer parameters", "of": {"nucleus": "189Os"}, "method": {"name": "r²SCAN+rVV10", "program": "dft", "known_error": "These runs use's own PAW data, which differ from the ground state's."}, "notes": ["The parameters are for atoms at rest. Velocities are for the γ ray of 36.2 keV. The coupling is eQVzz, for the ground level's tabulated quadrupole moment Q of +860 mb (Stone, IAEA, INDC(NDS)-0833, 2021).", "The isomer shift is against a source of ¹⁸⁹Ir, from the density at the nucleus by a straight line that is fitted to the measured shifts of 5 sites. So few sites, none of them in an alloy, make the known error itself unsure, and three of them are complex ions, which we calculated in salts of our own choice. We haven't compared this nucleus's calculated couplings with measured ones.", "Spin–orbit coupling is left out, which can move the gradients at and beside Hg and Os. In our tests it moved some heavy elements' by next to nothing, and Bi's in Bi₂Se₃ by over half."], "structure": {"cell": {"a": 9.038, "b": 10.595, "c": 5.407, "beta": 120.97}, "sites": [["Hg", "4e", 0, 0.0092, 0.25], ["Os", "4e", 0, 0.6381, 0.25], ["O", "8f", 0.0985, 0.2665, 0.048], ["O", "8f", 0.1541, 0.4536, 0.7428]], "relaxed_in": "r²SCAN+rVV10", "starting_structure": "a calculated one from the Alexandria database"}, "values": {"sites": {"Os": {"isomer_shift_mm_per_s": -3.19, "quadrupole_coupling_mm_per_s": 3.95, "Vzz_1e21_V_per_m2": 5.54, "asymmetry": 0.76, "Vzz_axis": "at 38° to its shortest bond (to O)"}}}, "ground_state": {"method": "r²SCAN+rVV10", "program": "dft", "energy_above_hull_meV_per_atom": 97, "magnetic_order": "none"}, "notes_on_the_results": {"notes": ["By Löwdin's projections in the DFT code, Os's d orbitals hold 5.45 electrons, and dxy + dx²−y² − (dxz + dyz)/2 − dz² is +0.02, with z along the axis of Vzz. These counts move charge from anions to cations, so they compare only between sites with like neighbours, and to about 0.03 electron. A positive imbalance makes Vzz more positive, but uneven p orbitals, which aren't counted, often outweigh it."]}, "run_times": {"this_property": ["r²SCAN+rVV10 single point with electric field gradients (12 atoms, 840 k-points): 64 s on 4 vCPUs (Intel Xeon).", "r²SCAN+rVV10 single point with electric field gradients on a coarser k-mesh as a check (12 atoms, 441 k-points): 26 s on 4 vCPUs (Intel Xeon).", "r²SCAN+rVV10 single point (12 atoms, 441 k-points): 27 s on 16 vCPUs (Intel Xeon).", "Together these used 13 vCPU-minutes."]}}